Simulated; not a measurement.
{"material": "amorphous GeO₂ on monolayer WS₂", "family": "amorphous insulators on monolayer channels", "design": {"channel": "WS2", "host": "Ge", "guest": null, "share": 0.3, "nitrogen": 0}, "what": "one periodic stack of amorphous GeO₂ and monolayer WS₂, with two interfaces", "formula": "W12Ge42H8O88S24", "method": "A stack is periodic, with one perfect trigonal prismatic sheet of 12 formula units between the two faces of a film of the insulator. The film was melted and quenched alone by the learned potential PET-MAD, with every mass set to 25 u, and four hydrogens on each face, which extra anions balance (two H₂O in an oxide). Restraints kept it within 21 Å, the anions apart, and each hydrogen on an anion near its face. That potential, with D3's dispersion, laid the sheet on the film and set the stack's height. Then r²SCAN+rVV10 relaxed its atoms for up to about eight steps at Γ, and r²SCAN at one other k-point lined up the sheet and the film's middle by the potentials at their atoms. The insulator's edges are medians over 6 cells of the glass alone, which PET-MAD quenched and r²SCAN relaxed. They are from PBE0 with 1/ε∞ of exact exchange, in one snapshot of PET-MAD's zero-point and 300 K vibrations. The sheet is cut from the 2H crystal, as r²SCAN+rVV10 relaxes that. Its edges are the free sheet's in HSE06, each moved as spin–orbit coupling moves r²SCAN's. The code is our DFT code, but for the crystal, the spin–orbit shifts and the glass's ε∞, which are VASP's.", "check_against_measurements": {"summary": "This method failed its check, against 20 barriers for holes by photoemission on MoS₂ and WS₂ of one or more layers. A change of insulator was 1.31 eV off (root mean square), where 0.5 was allowed and predicting no change gives 1.28. The values were 1.0 eV off, and the worst, one each of TiO₂ and ZnO, 2.5 eV. Three changes of channel on silica were 0.95 eV off, against 0.57. Six conduction edges by internal photoemission were from 0.4 eV too low to 1.4 eV too high. These figures are from before hydrogen was tethered to the anions in the melt. The channel's gap, which the barrier for electrons subtracts, is unchecked, as are the density, the permittivity and the bonds.", "properties": {}}, "caveats": ["The barriers rest on the dipoles of the film's faces, which the potential and the assumed amount of hydrogen set, and the standard errors leave that out. The potential feels no long-range field, and nothing keeps a film unpolarised. So a stack's barriers are for the film's middle, between faces whose own can differ by 2 eV. An insulator that is grown on a sheet may meet it quite differently, and its screening of the sheet's gap isn't included.", "A stack has a gap if r²SCAN gives it over 0.3 eV at its one k-point. The others are averaged in, and the mean is unsound if they are the majority.", "By our own rule, a cell is partly crystallised if its cations' strongest Bragg peak is over half a perfect crystal's. Glassy ones have 0.15 to 0.4 of it, and some lie between.", "The hybrid's gaps of these glasses can miss those of real films by about 2 eV either way. Silica's is 9.9 eV against a measured 8.9 (Afanas'ev and Stesmans, 2000).", "The quick quench leaves defects in some films, such as molecules of water, or silicon with under four anions."], "this_stack": {"electron_barrier_ev": 1.009, "hole_barrier_ev": 3.547, "r2scan_gap_at_one_k_point_ev": 1.346}, "mean_of_all_stacks": {"electron_barrier_ev": 0.341, "hole_barrier_ev": 4.214, "percent_with_a_gap": 100.0}, "partly_crystallised": false, "strongest_bragg_peak_of_the_cations": 0.238, "closest_pair_across_without_hydrogen": {"atoms": "S–O", "angstrom": 3.01}, "hydrogens_on_no_anion": 0, "quench_ps": 15.0, "structure_from_learned_potential": {"lattice_angstrom": [[10.97, 0.0, 0.0], [-5.485, 9.5, 0.0], [0.0, 0.0, 28.346]], "sites_fractional": [["W", 0.1652, 0.6595, 0.0558], ["S", 0.8318, 0.3265, 0.001], ["S", 0.8322, 0.3265, 0.1111], ["W", 0.3329, 0.9931, 0.0565], ["S", 0.9979, 0.6591, 0.0012], ["S", 0.9996, 0.6598, 0.1111], ["W", 0.1655, 0.1596, 0.0564], ["S", 0.8328, 0.8267, 0.0009], ["S", 0.832, 0.8256, 0.111], ["W", 0.3313, 0.4933, 0.0554], ["S", 0.9987, 0.1589, 0.0012], ["S", 0.9987, 0.1603, 0.1111], ["W", 0.4992, 0.8263, 0.0561], ["S", 0.1645, 0.4928, 0.0003], ["S", 0.1649, 0.4929, 0.1105], ["W", 0.4996, 0.3265, 0.0563], ["S", 0.1664, 0.9932, 0.0016], ["S", 0.1653, 0.9929, 0.1113], ["W", 0.6656, 0.6595, 0.0557], ["S", 0.3325, 0.3261, 0.0014], ["S", 0.3322, 0.3281, 0.1109], ["W", 0.832, 0.9924, 0.0563], ["S", 0.499, 0.6603, 0.0004], ["S", 0.4981, 0.6582, 0.1098], ["W", 0.6654, 0.1594, 0.0563], ["S", 0.3334, 0.8271, 0.0014], ["S", 0.332, 0.8255, 0.1112], ["W", 0.8318, 0.4929, 0.0564], ["S", 0.4987, 0.1592, 0.0015], ["S", 0.4991, 0.16, 0.1116], ["W", 0.9987, 0.8257, 0.0562], ["S", 0.666, 0.493, 0.0009], ["S", 0.6655, 0.4942, 0.1112], ["W", 0.9983, 0.3263, 0.0558], ["S", 0.6659, 0.9929, 0.0011], ["S", 0.6654, 0.9922, 0.1114], ["O", 0.7177, 0.3839, 0.7466], ["O", 0.8542, 0.4191, 0.8333], ["Ge", 0.4309, 0.8932, 0.7248], ["O", 0.7657, 0.6443, 0.5757], ["Ge", 0.0066, 0.8721, 0.4441], ["O", 0.5311, 0.6358, 0.6284], ["O", 0.5113, 0.2831, 0.5608], ["O", 0.2989, 0.705, 0.6305], ["O", 0.0279, 0.7432, 0.7942], ["O", 0.7333, 0.8968, 0.2881], ["O", 0.171, 0.7782, 0.3135], ["O", 0.5085, 0.8843, 0.2463], ["O", 0.6043, 0.9227, 0.6316], ["O", 0.4741, 0.7688, 0.7073], ["Ge", 0.613, 0.6581, 0.5722], ["Ge", 0.6988, 0.3923, 0.8074], ["O", 0.1446, 0.502, 0.5607], ["O", 0.3645, 0.5298, 0.8766], ["O", 0.0955, 0.1789, 0.7147], ["O", 0.6488, 0.5159, 0.8229], ["O", 0.0507, 0.2808, 0.4951], ["O", 0.0259, 0.6596, 0.5992], ["O", 0.0018, 0.0252, 0.5273], ["O", 0.9406, 0.2185, 0.7877], ["O", 0.3146, 0.3513, 0.3093], ["O", 0.8018, 0.7969, 0.7879], ["O", 0.3452, 0.2906, 0.4808], ["O", 0.776, 0.0556, 0.4737], ["Ge", 0.3778, 0.6524, 0.4292], ["O", 0.3653, 0.5583, 0.3783], ["Ge", 0.8011, 0.8052, 0.3219], ["Ge", 0.2162, 0.3679, 0.8614], ["O", 0.8451, 0.5451, 0.4095], ["Ge", 0.2334, 0.9103, 0.5149], ["Ge", 0.1435, 0.6882, 0.774], ["O", 0.5231, 0.3168, 0.6729], ["O", 0.8342, 0.8077, 0.4646], ["Ge", 0.9171, 0.1201, 0.514], ["O", 0.0187, 0.0325, 0.6248], ["Ge", 0.614, 0.2499, 0.3], ["O", 0.2441, 0.8046, 0.7306], ["O", 0.3239, 0.7776, 0.4254], ["Ge", 0.9756, 0.8609, 0.7714], ["O", 0.2138, 0.9886, 0.5663], ["O", 0.8378, 0.1165, 0.5687], ["O", 0.4992, 0.9697, 0.7806], ["O", 0.999, 0.8833, 0.7109], ["Ge", 0.1155, 0.8936, 0.3387], ["Ge", 0.3371, 0.5168, 0.3193], ["O", 0.8077, 0.5443, 0.6627], ["O", 0.3499, 0.0413, 0.4754], ["O", 0.6764, 0.1304, 0.3031], ["Ge", 0.6454, 0.2501, 0.5458], ["Ge", 0.4479, 0.0894, 0.8012], ["O", 0.0799, 0.4073, 0.8619], ["Ge", 0.2982, 0.1486, 0.4424], ["O", 0.3208, 0.9936, 0.8446], ["O", 0.7178, 0.6164, 0.3212], ["O", 0.0686, 0.5086, 0.7652], ["O", 0.9773, 0.4566, 0.2089], ["O", 0.4815, 0.631, 0.2847], ["Ge", 0.3262, 0.2098, 0.334], ["O", 0.764, 0.8525, 0.3769], ["Ge", 0.4151, 0.1494, 0.6954], ["Ge", 0.3027, 0.8429, 0.8709], ["O", 0.4517, 0.8238, 0.8836], ["O", 0.6164, 0.5607, 0.4117], ["Ge", 0.9433, 0.4646, 0.4182], ["Ge", 0.9801, 0.3831, 0.8108], ["O", 0.3794, 0.1483, 0.7569], ["Ge", 0.0984, 0.5989, 0.3227], ["Ge", 0.6639, 0.9788, 0.5744], ["O", 0.8538, 0.2819, 0.4094], ["O", 0.789, 0.382, 0.579], ["O", 0.1593, 0.0688, 0.326], ["O", 0.9616, 0.843, 0.2991], ["O", 0.0043, 0.8083, 0.3877], ["O", 0.4822, 0.0363, 0.6871], ["Ge", 0.0789, 0.1831, 0.7753], ["O", 0.3808, 0.2534, 0.393], ["O", 0.0887, 0.5378, 0.3802], ["Ge", 0.4883, 0.7189, 0.2325], ["Ge", 0.7182, 0.1628, 0.4461], ["O", 0.6134, 0.5697, 0.7264], ["O", 0.4842, 0.8658, 0.3451], ["Ge", 0.6668, 0.4574, 0.7001], ["Ge", 0.4726, 0.7508, 0.6448], ["O", 0.2809, 0.7926, 0.5386], ["Ge", 0.1251, 0.0816, 0.5734], ["O", 0.0582, 0.0256, 0.8003], ["O", 0.0334, 0.9195, 0.896], ["Ge", 0.4146, 0.9273, 0.3897], ["O", 0.5521, 0.753, 0.4486], ["O", 0.2648, 0.709, 0.8233], ["Ge", 0.7088, 0.5164, 0.371], ["O", 0.2486, 0.263, 0.575], ["O", 0.5775, 0.2308, 0.8319], ["O", 0.6979, 0.2735, 0.4868], ["Ge", 0.3991, 0.3385, 0.538], ["O", 0.5226, 0.691, 0.7992], ["O", 0.4873, 0.5226, 0.5377], ["Ge", 0.8416, 0.5512, 0.6009], ["Ge", 0.6455, 0.6382, 0.7832], ["O", 0.229, 0.3185, 0.8034], ["O", 0.6433, 0.8207, 0.5488], ["O", 0.5739, 0.0681, 0.5575], ["Ge", 0.6049, 0.9483, 0.2994], ["O", 0.0742, 0.8062, 0.4863], ["O", 0.6891, 0.3474, 0.2484], ["O", 0.8548, 0.6199, 0.2111], ["O", 0.1988, 0.536, 0.2937], ["O", 0.1991, 0.2378, 0.9], ["O", 0.5672, 0.0682, 0.4138], ["O", 0.651, 0.3453, 0.3525], ["O", 0.2941, 0.9809, 0.3764], ["O", 0.0098, 0.5106, 0.4754], ["O", 0.4326, 0.1745, 0.2958], ["O", 0.2849, 0.5328, 0.4733], ["O", 0.9252, 0.5114, 0.3012], ["O", 0.3395, 0.623, 0.197], ["Ge", 0.0908, 0.0434, 0.6796], ["O", 0.1649, 0.7783, 0.9094], ["O", 0.1134, 0.0562, 0.4379], ["Ge", 0.1836, 0.6664, 0.5821], ["O", 0.6378, 0.7427, 0.2012], ["Ge", 0.123, 0.4608, 0.5006], ["O", 0.2591, 0.0792, 0.6652], ["Ge", 0.4168, 0.6831, 0.8449], ["Ge", 0.6914, 0.7404, 0.4257], ["Ge", 0.8615, 0.4881, 0.2432], ["H", 0.7167, 0.8206, 0.217], ["H", 0.011, 0.4058, 0.2275], ["H", 0.2558, 0.5955, 0.2157], ["H", 0.7794, 0.6341, 0.222], ["H", 0.1113, 0.8302, 0.9046], ["H", 0.248, 0.2769, 0.9298], ["H", 0.0712, 0.9981, 0.9176], ["H", 0.0526, 0.9649, 0.8654]]}, "structure_after_r2scan": {"lattice_angstrom": [[10.97, 0.0, 0.0], [-5.485, 9.5, 0.0], [0.0, 0.0, 28.346]], "sites_fractional": [["W", 0.1587, 0.6167, 0.0536], ["S", 0.8252, 0.2836, 0.9981], ["S", 0.8255, 0.2829, 0.1089], ["W", 0.326, 0.9503, 0.0538], ["S", 0.9917, 0.6166, 0.9985], ["S", 0.9926, 0.6165, 0.1092], ["W", 0.1583, 0.1164, 0.054], ["S", 0.8257, 0.7833, 0.9985], ["S", 0.8251, 0.7828, 0.1092], ["W", 0.3251, 0.4505, 0.0534], ["S", 0.9917, 0.1155, 0.9983], ["S", 0.9918, 0.117, 0.1091], ["W", 0.4925, 0.7831, 0.054], ["S", 0.1586, 0.4504, 0.9978], ["S", 0.1579, 0.4493, 0.1087], ["W", 0.4928, 0.2834, 0.0536], ["S", 0.1592, 0.9505, 0.9991], ["S", 0.159, 0.9499, 0.1094], ["W", 0.6587, 0.6163, 0.0537], ["S", 0.3252, 0.2831, 0.9987], ["S", 0.3259, 0.284, 0.1089], ["W", 0.8252, 0.9496, 0.0539], ["S", 0.4925, 0.6172, 0.9981], ["S", 0.4915, 0.6151, 0.1086], ["W", 0.6589, 0.1166, 0.0534], ["S", 0.3268, 0.7836, 0.9987], ["S", 0.3254, 0.7837, 0.1091], ["W", 0.8257, 0.4501, 0.0538], ["S", 0.4921, 0.1163, 0.9981], ["S", 0.4928, 0.117, 0.1091], ["W", 0.9921, 0.783, 0.054], ["S", 0.6593, 0.4501, 0.9983], ["S", 0.6588, 0.4498, 0.1092], ["W", 0.9919, 0.2832, 0.0532], ["S", 0.6589, 0.9494, 0.9984], ["S", 0.6589, 0.9505, 0.1091], ["O", 0.721, 0.3941, 0.7467], ["O", 0.8665, 0.4356, 0.8318], ["Ge", 0.4481, 0.9124, 0.7248], ["O", 0.7654, 0.6432, 0.5761], ["Ge", 0.0117, 0.8872, 0.4454], ["O", 0.5333, 0.6404, 0.6292], ["O", 0.5265, 0.2953, 0.5629], ["O", 0.3034, 0.714, 0.6315], ["O", 0.0468, 0.7669, 0.7954], ["O", 0.6969, 0.9022, 0.292], ["O", 0.1548, 0.8102, 0.3151], ["O", 0.474, 0.8772, 0.2459], ["O", 0.6079, 0.9296, 0.6317], ["O", 0.4828, 0.7817, 0.7075], ["Ge", 0.6129, 0.6575, 0.5725], ["Ge", 0.7084, 0.4068, 0.8077], ["O", 0.1525, 0.5073, 0.5622], ["O", 0.3792, 0.545, 0.8742], ["O", 0.1121, 0.1956, 0.7121], ["O", 0.6599, 0.5316, 0.823], ["O", 0.0622, 0.2869, 0.4991], ["O", 0.0293, 0.6632, 0.5996], ["O", 0.0042, 0.0232, 0.5284], ["O", 0.955, 0.2403, 0.7838], ["O", 0.2676, 0.3604, 0.3113], ["O", 0.8175, 0.8155, 0.7912], ["O", 0.3834, 0.2968, 0.4762], ["O", 0.792, 0.0675, 0.4743], ["Ge", 0.38, 0.6676, 0.4318], ["O", 0.3872, 0.5959, 0.3776], ["Ge", 0.7523, 0.7997, 0.3243], ["Ge", 0.2298, 0.3853, 0.8587], ["O", 0.8448, 0.5555, 0.4114], ["Ge", 0.24, 0.911, 0.5134], ["Ge", 0.1588, 0.7095, 0.7735], ["O", 0.5215, 0.3344, 0.6757], ["O", 0.8396, 0.8233, 0.4667], ["Ge", 0.9273, 0.1254, 0.5161], ["O", 0.0307, 0.0403, 0.6245], ["Ge", 0.5933, 0.266, 0.3024], ["O", 0.2615, 0.8289, 0.731], ["O", 0.3331, 0.7989, 0.4323], ["Ge", 0.9908, 0.8825, 0.7738], ["O", 0.2111, 0.977, 0.5669], ["O", 0.8446, 0.1191, 0.5704], ["O", 0.5152, 0.9859, 0.7811], ["O", 0.006, 0.8974, 0.7125], ["Ge", 0.0641, 0.8982, 0.3325], ["Ge", 0.3276, 0.5375, 0.321], ["O", 0.8122, 0.5448, 0.6618], ["O", 0.3655, 0.0497, 0.4802], ["O", 0.6405, 0.135, 0.2992], ["Ge", 0.6531, 0.2546, 0.545], ["Ge", 0.4606, 0.1027, 0.8025], ["O", 0.094, 0.4256, 0.8595], ["Ge", 0.3138, 0.1479, 0.4367], ["O", 0.3335, 0.0072, 0.8457], ["O", 0.6946, 0.6153, 0.3268], ["O", 0.0807, 0.5305, 0.7636], ["O", 0.9559, 0.4497, 0.2133], ["O", 0.473, 0.6322, 0.2839], ["Ge", 0.3028, 0.2305, 0.3334], ["O", 0.7396, 0.855, 0.3808], ["Ge", 0.4247, 0.1637, 0.6969], ["Ge", 0.3103, 0.8545, 0.872], ["O", 0.46, 0.8366, 0.8843], ["O", 0.616, 0.568, 0.4201], ["Ge", 0.9505, 0.4832, 0.4203], ["Ge", 0.9936, 0.4024, 0.8088], ["O", 0.389, 0.1599, 0.7584], ["Ge", 0.0975, 0.6319, 0.3257], ["Ge", 0.6699, 0.9826, 0.5744], ["O", 0.8728, 0.3016, 0.4099], ["O", 0.8001, 0.3857, 0.5777], ["O", 0.1422, 0.0776, 0.3255], ["O", 0.9148, 0.8523, 0.2974], ["O", 0.9931, 0.8246, 0.3874], ["O", 0.5024, 0.0595, 0.6885], ["Ge", 0.0942, 0.2053, 0.7724], ["O", 0.3573, 0.2789, 0.3908], ["O", 0.0973, 0.5729, 0.3832], ["Ge", 0.4718, 0.7193, 0.232], ["Ge", 0.7386, 0.1767, 0.4459], ["O", 0.6362, 0.5956, 0.7265], ["O", 0.4456, 0.876, 0.3446], ["Ge", 0.674, 0.4716, 0.7006], ["Ge", 0.4767, 0.7576, 0.645], ["O", 0.2831, 0.7897, 0.5376], ["Ge", 0.1337, 0.0801, 0.5723], ["O", 0.0742, 0.0511, 0.7993], ["O", 0.0381, 0.9286, 0.8913], ["Ge", 0.4247, 0.9504, 0.3974], ["O", 0.5489, 0.7569, 0.4566], ["O", 0.2784, 0.7255, 0.8226], ["Ge", 0.6977, 0.5196, 0.3769], ["O", 0.2581, 0.2602, 0.5707], ["O", 0.5882, 0.246, 0.8331], ["O", 0.703, 0.2787, 0.4857], ["Ge", 0.4107, 0.3385, 0.5345], ["O", 0.5394, 0.7123, 0.7992], ["O", 0.4855, 0.5229, 0.5384], ["Ge", 0.8454, 0.5524, 0.6], ["Ge", 0.6615, 0.6579, 0.7842], ["O", 0.2437, 0.3443, 0.7995], ["O", 0.6491, 0.8232, 0.5503], ["O", 0.5821, 0.0728, 0.5566], ["Ge", 0.5661, 0.9523, 0.2988], ["O", 0.082, 0.8109, 0.4828], ["O", 0.679, 0.3746, 0.2542], ["O", 0.8661, 0.6402, 0.2139], ["O", 0.2052, 0.5808, 0.2962], ["O", 0.2061, 0.2455, 0.8933], ["O", 0.6008, 0.0685, 0.4103], ["O", 0.64, 0.3478, 0.3581], ["O", 0.3273, 0.0333, 0.3898], ["O", 0.0087, 0.5146, 0.479], ["O", 0.4159, 0.2088, 0.2943], ["O", 0.2768, 0.5301, 0.4692], ["O", 0.9236, 0.5355, 0.3052], ["O", 0.3261, 0.6126, 0.1967], ["Ge", 0.1012, 0.0533, 0.6795], ["O", 0.1658, 0.7861, 0.9073], ["O", 0.1272, 0.0686, 0.4424], ["Ge", 0.1877, 0.6712, 0.5828], ["O", 0.6248, 0.7519, 0.2011], ["Ge", 0.1254, 0.4658, 0.5022], ["O", 0.2685, 0.0825, 0.6667], ["Ge", 0.4301, 0.7008, 0.8443], ["Ge", 0.6887, 0.749, 0.4315], ["Ge", 0.8556, 0.502, 0.2473], ["H", 0.7012, 0.8379, 0.2141], ["H", 0.9712, 0.3818, 0.2301], ["H", 0.2405, 0.5936, 0.2129], ["H", 0.7902, 0.6581, 0.2211], ["H", 0.1148, 0.8406, 0.9016], ["H", 0.2528, 0.2717, 0.9241], ["H", 0.0141, 0.9533, 0.9212], ["H", 0.0939, 0.0182, 0.8754]]}, "definitions": "The barrier for holes is the channel's valence edge less the insulator's, and that for electrons is the insulator's conduction edge less the channel's. By our own rule, the glass's valence edge passes over one filled level for every 20 anions, which in oxides usually puts it 0.2 to 0.7 eV under the highest, and with nitrogen can put it further. Its conduction edge passes over up to as many empty levels that are spread over fewer than ten atoms.", "run_times": ["r²SCAN and HSE06 on the channel in our DFT code, 2 runs (3 to 12 atoms): 22 to 28 s each on 16 vCPUs (AMD EPYC, Intel Xeon).", "melt, quench and vibrations of the glass with PET-MAD, 6 runs (114 atoms): 2,234 to 2,953 s each on 4 vCPUs (AMD EPYC).", "r²SCAN relaxation of the glass in our DFT code, 6 runs (114 atoms): 148 to 634 s each on 16 vCPUs (AMD EPYC, Intel Xeon).", "levels of the glass in our DFT code, once with HSE06 and twice with dielectric-dependent PBE0, 6 runs (114 atoms): 408 to 4,064 s each on 16 vCPUs (AMD EPYC, Intel Xeon).", "melt and quench of the film with PET-MAD, 16 runs (138 atoms): 2,166 to 3,931 s each on 4 vCPUs (AMD EPYC).", "relaxation of the sheet on the film with PET-MAD and D3, 16 runs (174 atoms): 243 to 944 s each on 4 vCPUs (AMD EPYC, Intel Xeon).", "r²SCAN+rVV10 relaxation of the stack in our DFT code, 16 runs (174 atoms): 64 to 378 s each on 16 vCPUs (AMD EPYC, Intel Xeon)."]}